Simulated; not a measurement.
{"series": "the O vacancy + H₂ → 2 H on its cations, at the vacancy that O111 leaves in a stack of amorphous HfO₂ on amorphous InGa₃Zn₂O₈, and in stacks made from the same glass, by the channel's share of In among In and Ga", "what_changes": "the channel's share of In among In and Ga, and with it the glass's own bonds and built-in field, as it rearranged when its cations were replaced. So a change between members is partly an accident of this small cell, and needn't have the sign of the mean over a film", "about": "These values are gathered from the members' own records, and the series may have further members that aren't given here. A pair of members is compared in the methods that have both. The methods disagree on it if two put it in opposite orders, each by more than any stated margin, and it's otherwise too close to tell if one is within that margin. Signs are counted likewise. A percentage is null where the mean size is within the margin. Agreement between methods doesn't show that they're right.", "quantities": [{"quantity": "the barrier from the start, in eV", "methods_and_checks": ["Plane-wave PAW DFT, with waves that fade out about a cutoff of 510 eV and end at 561, the one k-point (¼, ¼, ¼) and 0.01 eV of Gaussian smearing. A learned potential proposed each route, and r²SCAN and HSE06 each relaxed its ends and its elastic band, unless a member's note says otherwise. The other hybrids are single points on HSE06's path, and the other functionals on r²SCAN's. Each member has its own lowest route, so the partner atoms can differ, as well as what the series changes. A route has a start and an end. Each is this route's own local minimum, with the reactants or the products side by side, and their lowest form can lie well under it. A site alone was relaxed once from the clean stack's structure, with no search for lower forms. Against 10 measured activation energies of H₂'s reaction with dangling bonds and of the H's loss, with zero-point terms, HSE06 was 0.35 eV off on average (16% of their size). That missed our marks, but beat predicting no change between like cases. The others' mean misses were: HISS 0.36 eV (17%), r²SCAN 0.39 eV (18%). At the Si and Ge of a channel, its barriers counted from H₂ in the gas were on average 0.33 eV too low (21%), and its energies to free an H atom 0.48 eV too high (18%). Some of the measured barriers count from H₂ dissolved in the oxide, which could move that first error by 0.1 eV (6%) either way. Those are all in Si, SiGe, SiC or SiO₂, and no other material's, passivant's or step's energy was checked."], "members": [{"member": "50%: a vacancy of O, with amorphous InGaZnO₄", "note": "In r²SCAN another route's start, with the reactants placed otherwise, lies 0.09 eV under this one's, so the barrier from there is that much higher.", "HSE06": 0.52, "HISS": 0.57, "r²SCAN": 0.46, "r²SCAN+rVV10": 0.47, "RPBE": 0.47}, {"member": "75%: a vacancy of O, with amorphous In₃GaZn₂O₈", "note": "In r²SCAN the start's H₂ is stretched, so it is bound to the site and not free. In r²SCAN the start lies under 0.03 eV below the top, and so is hardly a minimum. The two paths differ in whether Hf152–H261, Hf157–H261, Hf151–H261, Hf151–H262 and Hf157–H262 change, so some of the functionals' spread may come from that.", "HSE06": 0.21, "HISS": 0.23, "r²SCAN": 0.02, "r²SCAN+rVV10": 0.02, "RPBE": 0.05}], "agreement": {"margin": 0.05, "all methods": {"on_each_member's_sign": {"agree": 1, "disagree": 0, "too_close_to_tell": 1}, "on_each_pair's_order": {"agree": 1, "disagree": 0}}, "HISS against HSE06": {"on_each_member's_sign": {"agree": 2, "disagree": 0}, "on_each_pair's_order": {"agree": 1, "disagree": 0}, "mean_difference": 0.035, "mean_absolute_difference_as_percent_of_the_mean_size": 9.6, "mean_absolute_difference_in_changes_between_members_as_percent_of_their_mean_size": 9.7}, "r²SCAN against HSE06": {"on_each_member's_sign": {"agree": 1, "disagree": 0, "too_close_to_tell": 1}, "on_each_pair's_order": {"agree": 1, "disagree": 0}, "mean_difference": -0.125, "mean_absolute_difference_as_percent_of_the_mean_size": 34.2, "mean_absolute_difference_in_changes_between_members_as_percent_of_their_mean_size": 41.9}, "r²SCAN+rVV10 against HSE06": {"on_each_member's_sign": {"agree": 1, "disagree": 0, "too_close_to_tell": 1}, "on_each_pair's_order": {"agree": 1, "disagree": 0}, "mean_difference": -0.12, "mean_absolute_difference_as_percent_of_the_mean_size": 32.9, "mean_absolute_difference_in_changes_between_members_as_percent_of_their_mean_size": 45.2}, "RPBE against HSE06": {"on_each_member's_sign": {"agree": 1, "disagree": 0, "too_close_to_tell": 1}, "on_each_pair's_order": {"agree": 1, "disagree": 0}, "mean_difference": -0.105, "mean_absolute_difference_as_percent_of_the_mean_size": 28.8, "mean_absolute_difference_in_changes_between_members_as_percent_of_their_mean_size": 35.5}}}, {"quantity": "the reverse barrier, in eV", "methods_and_checks": ["Plane-wave PAW DFT, with waves that fade out about a cutoff of 510 eV and end at 561, the one k-point (¼, ¼, ¼) and 0.01 eV of Gaussian smearing. A learned potential proposed each route, and r²SCAN and HSE06 each relaxed its ends and its elastic band, unless a member's note says otherwise. The other hybrids are single points on HSE06's path, and the other functionals on r²SCAN's. Each member has its own lowest route, so the partner atoms can differ, as well as what the series changes. A route has a start and an end. Each is this route's own local minimum, with the reactants or the products side by side, and their lowest form can lie well under it. A site alone was relaxed once from the clean stack's structure, with no search for lower forms. Against 10 measured activation energies of H₂'s reaction with dangling bonds and of the H's loss, with zero-point terms, HSE06 was 0.35 eV off on average (16% of their size). That missed our marks, but beat predicting no change between like cases. The others' mean misses were: HISS 0.36 eV (17%), r²SCAN 0.39 eV (18%). At the Si and Ge of a channel, its barriers counted from H₂ in the gas were on average 0.33 eV too low (21%), and its energies to free an H atom 0.48 eV too high (18%). Some of the measured barriers count from H₂ dissolved in the oxide, which could move that first error by 0.1 eV (6%) either way. Those are all in Si, SiGe, SiC or SiO₂, and no other material's, passivant's or step's energy was checked."], "members": [{"member": "50%: a vacancy of O, with amorphous InGaZnO₄", "note": "In r²SCAN another route's start, with the reactants placed otherwise, lies 0.09 eV under this one's, so the barrier from there is that much higher.", "HSE06": 1.1, "HISS": 1.28, "r²SCAN": 1.03, "r²SCAN+rVV10": 1.02, "RPBE": 0.87}, {"member": "75%: a vacancy of O, with amorphous In₃GaZn₂O₈", "note": "In r²SCAN the start's H₂ is stretched, so it is bound to the site and not free. In r²SCAN the start lies under 0.03 eV below the top, and so is hardly a minimum. The two paths differ in whether Hf152–H261, Hf157–H261, Hf151–H261, Hf151–H262 and Hf157–H262 change, so some of the functionals' spread may come from that.", "HSE06": 1.31, "HISS": 1.47, "r²SCAN": 1.26, "r²SCAN+rVV10": 1.25, "RPBE": 1.1}], "agreement": {"margin": 0.05, "all methods": {"on_each_member's_sign": {"agree": 2, "disagree": 0}, "on_each_pair's_order": {"agree": 1, "disagree": 0}}, "HISS against HSE06": {"on_each_member's_sign": {"agree": 2, "disagree": 0}, "on_each_pair's_order": {"agree": 1, "disagree": 0}, "mean_difference": 0.17, "mean_absolute_difference_as_percent_of_the_mean_size": 14.1, "mean_absolute_difference_in_changes_between_members_as_percent_of_their_mean_size": 9.5}, "r²SCAN against HSE06": {"on_each_member's_sign": {"agree": 2, "disagree": 0}, "on_each_pair's_order": {"agree": 1, "disagree": 0}, "mean_difference": -0.06, "mean_absolute_difference_as_percent_of_the_mean_size": 5.0, "mean_absolute_difference_in_changes_between_members_as_percent_of_their_mean_size": 9.5}, "r²SCAN+rVV10 against HSE06": {"on_each_member's_sign": {"agree": 2, "disagree": 0}, "on_each_pair's_order": {"agree": 1, "disagree": 0}, "mean_difference": -0.07, "mean_absolute_difference_as_percent_of_the_mean_size": 5.8, "mean_absolute_difference_in_changes_between_members_as_percent_of_their_mean_size": 9.5}, "RPBE against HSE06": {"on_each_member's_sign": {"agree": 2, "disagree": 0}, "on_each_pair's_order": {"agree": 1, "disagree": 0}, "mean_difference": -0.22, "mean_absolute_difference_as_percent_of_the_mean_size": 18.3, "mean_absolute_difference_in_changes_between_members_as_percent_of_their_mean_size": 9.5}}}, {"quantity": "the reaction energy, in eV", "methods_and_checks": ["Plane-wave PAW DFT, with waves that fade out about a cutoff of 510 eV and end at 561, the one k-point (¼, ¼, ¼) and 0.01 eV of Gaussian smearing. A learned potential proposed each route, and r²SCAN and HSE06 each relaxed its ends and its elastic band, unless a member's note says otherwise. The other hybrids are single points on HSE06's path, and the other functionals on r²SCAN's. Each member has its own lowest route, so the partner atoms can differ, as well as what the series changes. A route has a start and an end. Each is this route's own local minimum, with the reactants or the products side by side, and their lowest form can lie well under it. A site alone was relaxed once from the clean stack's structure, with no search for lower forms. Against 10 measured activation energies of H₂'s reaction with dangling bonds and of the H's loss, with zero-point terms, HSE06 was 0.35 eV off on average (16% of their size). That missed our marks, but beat predicting no change between like cases. The others' mean misses were: HISS 0.36 eV (17%), r²SCAN 0.39 eV (18%). At the Si and Ge of a channel, its barriers counted from H₂ in the gas were on average 0.33 eV too low (21%), and its energies to free an H atom 0.48 eV too high (18%). Some of the measured barriers count from H₂ dissolved in the oxide, which could move that first error by 0.1 eV (6%) either way. Those are all in Si, SiGe, SiC or SiO₂, and no other material's, passivant's or step's energy was checked."], "members": [{"member": "50%: a vacancy of O, with amorphous InGaZnO₄", "note": "In r²SCAN another route's start, with the reactants placed otherwise, lies 0.09 eV under this one's, so the barrier from there is that much higher.", "HSE06": -0.58, "HISS": -0.71, "r²SCAN": -0.57, "r²SCAN+rVV10": -0.55, "RPBE": -0.4}, {"member": "75%: a vacancy of O, with amorphous In₃GaZn₂O₈", "note": "In r²SCAN the start's H₂ is stretched, so it is bound to the site and not free. In r²SCAN the start lies under 0.03 eV below the top, and so is hardly a minimum. The two paths differ in whether Hf152–H261, Hf157–H261, Hf151–H261, Hf151–H262 and Hf157–H262 change, so some of the functionals' spread may come from that.", "HSE06": -1.1, "HISS": -1.23, "r²SCAN": -1.24, "r²SCAN+rVV10": -1.23}]}, {"quantity": "the top's height over the separated reactants, with the site neutral, any molecule in the gas and any carrier at the band edge of the material that each member names, in eV", "methods_and_checks": ["Plane-wave PAW DFT, with waves that fade out about a cutoff of 510 eV and end at 561, the one k-point (¼, ¼, ¼) and 0.01 eV of Gaussian smearing. A learned potential proposed each route, and r²SCAN and HSE06 each relaxed its ends and its elastic band, unless a member's note says otherwise. The other hybrids are single points on HSE06's path, and the other functionals on r²SCAN's. Each member has its own lowest route, so the partner atoms can differ, as well as what the series changes. A route has a start and an end. Each is this route's own local minimum, with the reactants or the products side by side, and their lowest form can lie well under it. A site alone was relaxed once from the clean stack's structure, with no search for lower forms. Against 10 measured activation energies of H₂'s reaction with dangling bonds and of the H's loss, with zero-point terms, HSE06 was 0.35 eV off on average (16% of their size). That missed our marks, but beat predicting no change between like cases. The others' mean misses were: HISS 0.36 eV (17%), r²SCAN 0.39 eV (18%). At the Si and Ge of a channel, its barriers counted from H₂ in the gas were on average 0.33 eV too low (21%), and its energies to free an H atom 0.48 eV too high (18%). Some of the measured barriers count from H₂ dissolved in the oxide, which could move that first error by 0.1 eV (6%) either way. Those are all in Si, SiGe, SiC or SiO₂, and no other material's, passivant's or step's energy was checked."], "members": [{"member": "50%: a vacancy of O, with amorphous InGaZnO₄", "note": "In r²SCAN another route's start, with the reactants placed otherwise, lies 0.09 eV under this one's, so the barrier from there is that much higher."}, {"member": "75%: a vacancy of O, with amorphous In₃GaZn₂O₈", "note": "In r²SCAN the start's H₂ is stretched, so it is bound to the site and not free. In r²SCAN the start lies under 0.03 eV below the top, and so is hardly a minimum. The two paths differ in whether Hf152–H261, Hf157–H261, Hf151–H261, Hf151–H262 and Hf157–H262 change, so some of the functionals' spread may come from that."}]}]}